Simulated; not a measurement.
{"material": "amorphous SiO₂/largely crystalline HfO₂ with an oxide layer of Pm", "family": "dipole layers between amorphous silica and largely crystalline hafnia", "design": {"dopant": "Pm", "codopant": null, "share": 50}, "added_cations_1e14_per_cm2": {"Pm": 7.26}, "method": "Learned potentials made this structure. NEP89 quenched the two films, and PET-MAD relaxed them, and then, with every mass set to 25 u, melted the middle of the stack at 5000 K, held it at 3200 K for 4.5 ps, cooled it to 1400 K in 9 ps and then to 100 K, and relaxed it. r²SCAN in our DFT code at 500 eV (PAW, Γ point, dipole correction) then relaxed it for up to 12 steps, towards 0.12 eV/Å. Atoms tagged 0 stayed where the potentials put them, and those tagged 2 moved as one body. The undoped stacks' and crystalline oxides' values were calculated beforehand in our DFT code, with the same PAW files. A threshold shift is the vacuum step of a blank, which is the same stack with a layer of HfO₂, less this stack's. The learned potential is poor for open 4f shells, so it melted La in place of Pm, and only the DFT relaxation tells the two apart. There Pm is trivalent, with its 4f electrons held in the core, so their levels are left out of the gap.", "check_against_measurements": "This method missed its check: for six elements, differences between mean shifts were 0.32 V off, where 0.25 was allowed and predicting no change gives 0.44. That supports a large change's direction, and not its size. The other quantities are unchecked. No measured shift was compared for Pm.", "limits": "There is no silicon channel, gate metal or fixed charge, and the layer was put at the interface by hand. The potentials have no explicit long-range electrostatics. PET-MAD's energies favour large dipoles more than r²SCAN's do, so it probably exaggerates differences between layers. The slab's free faces can set its gap. The melt's height is fixed by an assumed volume for each oxide, which the added thickness mostly repeats.", "note": "This is one small glass. Its step scatters from glass to glass by 0.6 to 1.2 V, depending on the layer, so only the mean of many is a prediction. A state's shares are as our DFT code divides it among the atoms, and another division would give other shares.", "caution": "Some of these results are doubtful; see the notes after them.", "zero_of_the_shifts": "The blank only adds HfO₂ to HfO₂, which should shift nothing, yet its vacuum step lies 0.26 ± 0.05 V from that of the stack with no layer, for an unknown cause. So the zero of these shifts is unsure by about that much, and those from the blank were mostly more negative than the measured ones.", "threshold_shift_of_all_cells_V": {"mean": -0.532, "standard_error": 0.08, "cells": 127, "mean_from_the_stack_with_no_layer": -0.267}, "r2SCAN": {"vacuum_step_hafnia_less_silica_eV": -1.076, "slab_gap_eV": 4.49, "highest_filled_state_shares": {"O": 0.94, "Si": 0.0, "Hf": 0.01, "Pm": 0.05}, "lowest_empty_state_shares": {"O": 0.4, "Si": 0.0, "Hf": 0.6, "Pm": 0.0}, "threshold_shift_V": 0.309, "largest_force_left_eV_per_angstrom": 0.114, "dopants": {"Pm": {"effective_coordination_number": 5.04, "oxygen_bond_angstrom": 2.351, "share_of_its_oxygens_on_Si": 0.52, "share_of_its_oxygens_on_Hf": 0.48}}, "Si_O_Si_bridges": 40, "oxygens_on_one_Si": 16, "O_O_bonds": 0}, "structure_from_the_learned_potentials": {"cell_angstrom": [10.5, 10.5, 30.0], "elements": "O Si Si O O Si Si O O Si O O O O O O Si Si O O O O O Si O O O O O Si O O Si Si Si O O O O O Si O Si O O Si O Si O O O O O O Si Si Si O Si O Si O O O O O Si Si Si O O O O O Hf O O O O O Hf O Hf O Hf O O O O Hf O O O O O Hf O Hf Hf O Hf O O Hf Hf O O O O Hf O O Hf O O Hf Hf O Hf Hf O Hf Hf O O O Hf O O O O Hf O Hf O O Hf Hf O O O O O O Pm O O O Pm O Pm Pm O O O O O O Pm Pm Pm Pm O O", "tags": "10001001011011011111001100001111101001110010110010011001110010110010011122221221212122121122222112222121121211221221121211111121211221122211111111111111111111111111", "positions_angstrom": [[7.432, 5.588, 11.935], [0.858, 0.258, 6.853], [0.683, 7.931, 6.505], [0.767, 7.976, 8.135], [7.525, 1.556, 10.529], [5.648, 7.048, 6.76], [1.409, 3.101, 6.918], [4.83, 2.789, 15.023], [6.904, 7.275, 5.707], [3.028, 10.484, 10.959], [3.898, 6.129, 19.162], [8.52, 2.298, 8.381], [9.07, 1.668, 12.626], [4.6, 10.276, 11.114], [2.857, 6.079, 8.225], [2.288, 9.288, 10.152], [4.508, 1.321, 15.594], [7.487, 1.491, 12.171], [9.952, 6.156, 11.468], [1.727, 6.625, 10.583], [10.346, 3.455, 6.66], [1.143, 9.414, 5.971], [2.35, 10.453, 12.417], [4.403, 4.777, 19.935], [4.306, 6.373, 6.104], [8.108, 4.556, 7.159], [7.948, 8.412, 7.792], [8.141, 2.042, 5.907], [6.987, 10.429, 12.349], [8.019, 2.857, 9.788], [10.397, 3.816, 13.661], [4.017, 1.361, 17.134], [4.027, 4.2, 15.09], [8.178, 8.204, 6.171], [5.997, 9.483, 11.36], [1.36, 10.481, 8.376], [1.685, 6.778, 5.977], [2.866, 1.494, 10.329], [6.558, 9.31, 9.831], [1.176, 9.73, 14.784], [8.206, 0.493, 6.461], [6.148, 6.028, 7.908], [10.473, 2.472, 12.727], [6.993, 0.261, 7.556], [0.92, 1.621, 13.772], [0.459, 7.429, 11.269], [1.627, 2.932, 8.505], [8.802, 3.104, 6.984], [10.351, 8.667, 10.366], [5.395, 8.51, 7.489], [6.852, 3.969, 9.41], [9.01, 3.814, 10.66], [4.364, 6.129, 10.472], [9.749, 0.4, 6.975], [2.838, 5.842, 6.631], [1.944, 2.806, 10.109], [8.634, 5.422, 10.935], [5.851, 8.222, 12.32], [6.639, 9.308, 8.224], [1.596, 1.596, 6.285], [1.892, 0.326, 13.891], [2.412, 4.269, 6.345], [4.011, 4.89, 13.601], [6.505, 2.623, 12.653], [9.667, 7.594, 5.982], [8.064, 9.692, 5.466], [2.957, 5.827, 9.843], [0.899, 9.18, 9.226], [7.376, 5.182, 8.476], [8.37, 6.02, 9.423], [0.798, 2.685, 11.302], [2.712, 4.225, 10.39], [4.579, 6.558, 22.722], [4.249, 8.307, 24.533], [3.1, 10.058, 24.107], [7.058, 4.808, 24.487], [8.971, 3.06, 18.821], [9.502, 8.31, 24.53], [7.1, 10.061, 22.528], [3.65, 10.061, 18.94], [0.437, 1.308, 23.001], [7.697, 6.884, 15.354], [5.693, 4.807, 23.009], [8.588, 1.28, 20.554], [3.103, 3.057, 24.105], [1.806, 4.813, 24.483], [8.384, 4.827, 20.45], [7.106, 6.552, 22.526], [8.985, 6.577, 18.728], [7.419, 10.063, 20.333], [4.576, 3.058, 22.714], [4.575, 10.06, 22.723], [9.828, 6.561, 22.718], [1.804, 1.308, 24.473], [9.501, 4.813, 24.534], [2.184, 3.022, 20.5], [1.06, 6.455, 18.906], [8.356, 6.558, 24.11], [5.691, 1.31, 23.012], [9.499, 1.304, 24.529], [8.355, 3.059, 24.116], [6.01, 1.297, 20.845], [1.851, 3.062, 22.521], [7.447, 2.944, 20.27], [10.282, 3.243, 15.836], [7.107, 3.058, 22.529], [6.46, 2.465, 18.561], [9.827, 3.062, 22.725], [0.786, 1.341, 20.878], [10.167, 1.384, 19.105], [9.821, 10.058, 22.712], [7.06, 8.307, 24.479], [4.811, 1.325, 19.076], [1.851, 10.055, 22.52], [1.855, 6.557, 22.521], [7.449, 6.677, 20.267], [10.114, 8.346, 18.995], [4.246, 1.312, 24.533], [4.798, 8.261, 18.978], [3.103, 6.557, 24.108], [3.231, 4.801, 21.08], [2.27, 10.054, 20.477], [2.182, 6.582, 20.528], [8.359, 3.183, 15.84], [1.017, 3.081, 18.923], [8.56, 8.366, 20.486], [0.442, 4.812, 23.006], [0.35, 8.355, 17.115], [1.808, 8.31, 24.478], [8.285, 9.717, 15.227], [0.776, 8.294, 20.79], [8.354, 10.057, 24.109], [7.057, 1.312, 24.488], [10.074, 4.802, 19.134], [6.012, 8.301, 20.816], [4.248, 4.804, 24.528], [0.441, 8.311, 23.002], [5.689, 8.309, 23.009], [10.394, 4.772, 17.03], [5.858, 4.79, 20.648], [0.7, 4.812, 20.879], [10.331, 1.542, 16.924], [3.974, 3.391, 19.208], [3.313, 1.343, 20.574], [6.425, 8.684, 14.495], [0.989, 10.168, 18.937], [4.782, 5.174, 16.149], [3.216, 0.677, 14.798], [2.242, 9.872, 16.929], [0.799, 7.76, 12.777], [2.388, 6.018, 16.96], [7.826, 0.919, 16.663], [3.74, 8.067, 17.22], [5.764, 0.33, 15.458], [8.922, 10.139, 18.658], [1.353, 6.559, 15.068], [3.325, 8.239, 20.505], [6.354, 6.882, 18.583], [10.001, 8.05, 14.977], [1.69, 5.456, 13.266], [5.469, 4.563, 11.794], [7.16, 5.34, 16.725], [2.436, 4.044, 15.46], [6.135, 10.055, 18.743]]}, "structure_after_r2SCAN": {"cell_angstrom": [10.5, 10.5, 30.0], "elements": "O Si Si O O Si Si O O Si O O O O O O Si Si O O O O O Si O O O O O Si O O Si Si Si O O O O O Si O Si O O Si O Si O O O O O O Si Si Si O Si O Si O O O O O Si Si Si O O O O O Hf O O O O O Hf O Hf O Hf O O O O Hf O O O O O Hf O Hf Hf O Hf O O Hf Hf O O O O Hf O O Hf O O Hf Hf O Hf Hf O Hf Hf O O O Hf O O O O Hf O Hf O O Hf Hf O O O O O O Pm O O O Pm O Pm Pm O O O O O O Pm Pm Pm Pm O O", "tags": "10001001011011011111001100001111101001110010110010011001110010110010011122221221212122121122222112222121121211221221121211111121211221122211111111111111111111111111", "positions_angstrom": [[7.872, 5.73, 11.999], [0.858, 0.258, 6.853], [0.683, 7.931, 6.505], [0.767, 7.976, 8.135], [7.561, 1.515, 10.509], [5.648, 7.048, 6.76], [1.409, 3.101, 6.918], [4.824, 2.678, 14.832], [6.904, 7.275, 5.707], [3.009, 10.529, 10.927], [3.984, 5.944, 18.921], [8.52, 2.298, 8.381], [9.066, 1.696, 12.644], [4.555, 10.26, 11.216], [2.857, 6.079, 8.225], [2.324, 9.324, 10.099], [4.54, 1.226, 15.46], [7.485, 1.567, 12.144], [10.39, 5.884, 10.983], [2.119, 6.806, 10.749], [10.346, 3.455, 6.66], [1.143, 9.414, 5.971], [2.176, 10.53, 12.309], [4.512, 4.61, 19.707], [4.306, 6.373, 6.104], [8.108, 4.556, 7.159], [7.948, 8.412, 7.792], [8.141, 2.042, 5.907], [6.91, 10.53, 12.376], [7.999, 2.841, 9.776], [10.477, 3.873, 13.529], [3.988, 1.235, 16.973], [4.135, 4.146, 14.882], [8.178, 8.204, 6.171], [5.986, 9.516, 11.371], [1.36, 10.481, 8.376], [1.685, 6.778, 5.977], [2.93, 1.536, 10.282], [6.519, 9.361, 9.829], [1.16, 9.702, 14.69], [8.206, 0.493, 6.461], [6.148, 6.028, 7.908], [10.49, 2.477, 12.675], [6.993, 0.261, 7.556], [0.905, 1.668, 13.823], [0.609, 7.33, 11.198], [1.627, 2.932, 8.505], [8.802, 3.104, 6.984], [10.429, 8.606, 10.394], [5.395, 8.51, 7.489], [6.852, 3.969, 9.41], [9.043, 3.752, 10.612], [4.561, 5.879, 10.318], [9.749, 0.4, 6.975], [2.838, 5.842, 6.631], [1.948, 2.814, 10.097], [8.877, 5.386, 10.837], [5.955, 8.214, 12.287], [6.639, 9.308, 8.224], [1.596, 1.596, 6.285], [1.861, 0.331, 13.836], [2.412, 4.269, 6.345], [4.123, 4.865, 13.405], [6.588, 2.82, 12.504], [9.667, 7.594, 5.982], [8.064, 9.692, 5.466], [3.065, 5.789, 9.843], [0.899, 9.18, 9.226], [7.376, 5.182, 8.476], [8.391, 6.009, 9.394], [0.798, 2.558, 11.255], [2.553, 4.29, 10.414], [4.708, 6.391, 22.494], [4.378, 8.14, 24.305], [3.23, 9.891, 23.879], [7.187, 4.641, 24.258], [9.079, 2.907, 18.626], [9.631, 8.144, 24.302], [7.23, 9.894, 22.299], [3.741, 9.883, 18.712], [0.566, 1.141, 22.772], [7.784, 6.973, 15.201], [5.822, 4.64, 22.78], [8.708, 1.127, 20.359], [3.232, 2.89, 23.876], [1.935, 4.646, 24.255], [8.502, 4.675, 20.239], [7.236, 6.385, 22.297], [9.077, 6.407, 18.491], [7.53, 9.911, 20.097], [4.706, 2.891, 22.486], [4.704, 9.894, 22.494], [9.957, 6.394, 22.489], [1.933, 1.141, 24.245], [9.63, 4.646, 24.305], [2.316, 2.849, 20.278], [1.162, 6.321, 18.69], [8.486, 6.391, 23.882], [5.821, 1.143, 22.784], [9.628, 1.137, 24.3], [8.484, 2.892, 23.887], [6.128, 1.132, 20.62], [1.98, 2.895, 22.292], [7.561, 2.779, 20.042], [10.349, 3.135, 15.667], [7.236, 2.891, 22.301], [6.603, 2.201, 18.316], [9.956, 2.895, 22.497], [0.917, 1.166, 20.658], [10.275, 1.224, 18.906], [9.95, 9.891, 22.484], [7.189, 8.141, 24.251], [4.905, 1.132, 18.856], [1.98, 9.888, 22.292], [1.985, 6.39, 22.292], [7.555, 6.51, 20.031], [10.219, 8.183, 18.788], [4.375, 1.145, 24.305], [4.885, 8.104, 18.758], [3.232, 6.39, 23.88], [3.365, 4.635, 20.872], [2.372, 9.888, 20.245], [2.301, 6.409, 20.3], [8.42, 3.181, 15.74], [1.132, 2.907, 18.722], [8.665, 8.207, 20.247], [0.571, 4.645, 22.778], [0.459, 8.221, 16.938], [1.937, 8.143, 24.249], [8.484, 9.762, 15.071], [0.892, 8.142, 20.567], [8.484, 9.89, 23.881], [7.186, 1.145, 24.26], [10.191, 4.648, 18.923], [6.122, 8.113, 20.58], [4.377, 4.637, 24.3], [0.57, 8.145, 22.774], [5.818, 8.142, 22.78], [10.63, 4.638, 16.851], [5.976, 4.635, 20.402], [0.831, 4.656, 20.648], [10.345, 1.436, 16.734], [4.112, 3.21, 19.002], [3.436, 1.164, 20.361], [6.64, 8.818, 14.395], [1.097, 10.022, 18.694], [4.935, 5.071, 15.953], [3.273, 0.532, 14.653], [2.332, 9.658, 16.742], [0.561, 7.533, 12.763], [2.455, 5.901, 16.77], [7.963, 0.92, 16.546], [3.757, 7.9, 17.032], [5.86, 0.302, 15.387], [8.993, 10.025, 18.439], [1.565, 6.645, 14.948], [3.439, 8.07, 20.292], [6.451, 6.704, 18.331], [10.082, 8.02, 14.875], [1.783, 5.421, 13.225], [5.819, 4.898, 11.868], [7.208, 5.364, 16.494], [2.538, 4.064, 15.238], [6.216, 9.861, 18.532]]}, "notes_on_the_results": {"known_limit": "Where our DFT code holds a lanthanide's 4f shell in the core, it uses pslibrary's PAW files with an added f projector. That projector was set by agreement with VASP, so a repeat in VASP isn't wholly independent. "}, "run_times": ["melt and quench of 2 cells with the learned potential PET-MAD, 64 runs (164 atoms): 2,072 to 5,028 s each on 4 vCPUs (AMD EPYC, Intel Xeon).", "r²SCAN relaxation in our DFT code, 128 runs (164 atoms): 156 to 1,005 s each on 16 vCPUs (AMD EPYC, Intel Xeon).", "HSE06 single point in our DFT code, 4 runs (164 atoms): 430 to 716 s each on 16 vCPUs (AMD EPYC, Intel Xeon)."]}